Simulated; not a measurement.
{"formula": "C5H10Cl4N3O2P3", "space_group": "P-1", "property": "relaxed structure and formation energy", "method": {"name": "r²SCAN+rVV10", "program": "dft", "known_error": "On molecular and organic crystals with hydrogen in our tests, none with a Hubbard U, it put 14 formation energies 0.1 eV per atom below their measured enthalpies, and made volumes 5% too small, on average. Its competing phases and elements may have used any of our builds. Put on one zero, their energies agreed within 0.13 meV per atom in nine of ten, but about one magnetic run in fifty ended in another state."}, "notes": ["The hull is built from a list of measured and predicted phases of these elements, in the same method. Most of those were relaxed by a learned potential and then loosely by DFT, which in a few left the potential's cell as it was.", "The formation energy leaves out zero-point energy, which matters with so much hydrogen.", "The cohesive energy is relative to free atoms, and not to free molecules.", "An organic compound can lie far above the hull and still keep, since its bonds change only over high barriers.", "The groups are judged by their atoms' distances, and leave out bonds to metals.", "A label such as C1 counts that element's sites, in the structure's order.", "The formation energy is relative to graphite, H₂ molecules, black P (measured enthalpies usually start from red P or else from white P, which lies higher), O₂ molecules, N₂ molecules and Cl₂ molecules.", "Our list of phases has no other structure of this formula, so none was compared.", "In a crystal of molecules, the gap in r²SCAN+rVV10 was typically 35 to 45% narrower than by G₀W₀ in our tests."], "values": {"formation_energy_eV_per_atom": -0.524, "energy_above_hull_meV_per_atom": 175, "cohesive_energy_eV_per_atom": 4.15, "band_gap_eV": 4.69, "gap_is_direct": false, "least_direct_gap_eV": 4.71, "density_g_per_cm3": 1.82, "volume_Å3_per_atom": 12.83, "magnetic_order": "none", "covalent_groups_of_non_metals_per_formula_unit": {"C5H10Cl4N3O2P3": 1}, "dimensions_of_bonding": 0, "is_polar": false, "nearest_neighbours_Å": {"C–H": 1.09, "C–O": 1.46, "C–C": 1.52, "P–N": 1.57, "P–O": 1.57, "P–Cl": 2.0}, "neighbours": {"C1 and C4": "3 H at 1.09 Å and 1 C at 1.53 Å", "C2": "4 C (1 at 1.52 and 3 at 1.53 Å)", "C3 and C5": "2 H at 1.09 Å (109 to 110° apart), 1 O at 1.46 Å and 1 C at 1.52 to 1.53 Å (O–C–C 111 to 112°)", "H1, H2, H3, H4, H5, H6, H7, H8, H9 and H10": "1 C at 1.09 Å", "P1 and P2": "2 N at 1.57 to 1.59 Å (119° apart) and 2 Cl at 2.00 to 2.02 Å", "P3": "2 O at 1.57 and 1.58 Å and 2 N at 1.59 and 1.60 Å", "O1 and O2": "1 C at 1.46 Å and 1 P at 1.57 to 1.58 Å (C–O–P 116 to 118°)", "N1, N2 and N3": "2 P at 1.57 to 1.60 Å (120 to 123° apart)", "Cl1, Cl2, Cl3 and Cl4": "1 P at 2.00 to 2.02 Å"}, "lowest_mixture_of_other_formulas": [{"formula": "NH4Cl", "space_group": "P-43m", "share_of_atoms": 0.556, "formation_energy_eV_per_atom": -0.706, "structure_is_from": "the Materials Project"}, {"formula": "C", "share_of_atoms": 0.185}, {"formula": "P2O5", "space_group": "Pnma", "share_of_atoms": 0.078, "formation_energy_eV_per_atom": -2.163, "structure_is_from": "the Materials Project"}, {"formula": "PCl3", "space_group": "P2_12_12_1", "share_of_atoms": 0.074, "formation_energy_eV_per_atom": -0.875, "structure_is_by_analogy": true}, {"formula": "PON", "space_group": "I2_12_12_1", "share_of_atoms": 0.056, "formation_energy_eV_per_atom": -1.325, "structure_is_from": "the Materials Project"}, {"formula": "P", "share_of_atoms": 0.052}], "energy_above_that_mixture_meV_per_atom": 175}, "measured": ["Measured at 120 K: a = 7.906 Å, b = 9.654 Å, c = 10.702 Å, α = 70.77°, β = 71.47° and γ = 73.53° (Coles et al., Acta Crystallographica C, 2007; COD 2015851). The relaxed volume is 3.3% smaller. In the measured cell, the relaxed fractional coordinates put every atom but H within 0.11 Å of its measured place, and every H within 0.19 Å. A measured place of H is often rough, above all where it was found with X-rays, which hardly see H and put it too near the atom that it is bonded to.", "Measured: volume 13.27 Å³/atom (120 K, diffraction)."], "structure": {"cell": {"a": 7.813, "b": 9.642, "c": 10.524, "alpha": 70.58, "beta": 71.04, "gamma": 73.28}, "sites": [["C", "2i", 0.0804, 0.1621, 0.2785], ["C", "2i", 0.2835, 0.1119, 0.2814], ["C", "2i", 0.3, 0.9758, 0.4062], ["C", "2i", 0.3544, 0.2379, 0.2934], ["C", "2i", 0.3941, 0.0646, 0.1484], ["H", "2i", -0.0026, 0.1962, 0.3729], ["H", "2i", 0.027, 0.0728, 0.2707], ["H", "2i", 0.062, 0.2594, 0.1903], ["H", "2i", 0.2377, 0.0077, 0.504], ["H", "2i", 0.2354, 0.8896, 0.4049], ["H", "2i", 0.2756, 0.2702, 0.3895], ["H", "2i", 0.3399, 0.3369, 0.206], ["H", "2i", 0.3395, 0.9791, 0.1353], ["H", "2i", 0.3957, 0.16, 0.0566], ["H", "2i", 0.4995, 0.2029, 0.295], ["P", "2i", 0.0129, 0.2934, 0.7512], ["P", "2i", 0.2751, 0.4242, 0.7625], ["P", "2i", 0.3726, 0.1363, 0.7261], ["O", "2i", 0.4122, 0.9955, 0.8501], ["O", "2i", 0.5079, 0.0922, 0.5916], ["N", "2i", 0.0692, 0.4345, 0.7609], ["N", "2i", 0.1684, 0.1555, 0.716], ["N", "2i", 0.422, 0.2773, 0.7452], ["Cl", "2i", 0.1393, 0.6346, 0.3876], ["Cl", "2i", 0.1726, 0.7821, 0.071], ["Cl", "2i", 0.2655, 0.471, 0.9382], ["Cl", "2i", 0.3676, 0.6034, 0.6195]], "relaxed_in": "r²SCAN+rVV10", "before_relaxation": {"source": "a measured one from the Crystallography Open Database", "space_group": "P-1", "cell": {"a": 7.906, "b": 9.654, "c": 10.702, "alpha": 70.77, "beta": 71.47, "gamma": 73.53}, "sites": [["C", "2i", 0.0857, 0.1574, 0.2832], ["C", "2i", 0.2881, 0.1105, 0.282], ["C", "2i", 0.3109, 0.9747, 0.4039], ["C", "2i", 0.3572, 0.2386, 0.2911], ["C", "2i", 0.3927, 0.064, 0.1504], ["H", "2i", 0.0156, 0.1852, 0.368], ["H", "2i", 0.0442, 0.0738, 0.2774], ["H", "2i", 0.0679, 0.2433, 0.2049], ["H", "2i", 0.2496, 0.0054, 0.4896], ["H", "2i", 0.2514, 0.8978, 0.4028], ["H", "2i", 0.29, 0.2655, 0.3768], ["H", "2i", 0.3386, 0.3256, 0.2138], ["H", "2i", 0.3401, 0.9861, 0.1432], ["H", "2i", 0.3805, 0.1515, 0.0709], ["H", "2i", 0.4872, 0.2069, 0.2884], ["P", "2i", 0.0144, 0.2887, 0.7574], ["P", "2i", 0.2744, 0.4217, 0.7638], ["P", "2i", 0.3695, 0.1337, 0.7314], ["O", "2i", 0.4145, 0.9942, 0.8516], ["O", "2i", 0.4974, 0.0902, 0.5985], ["N", "2i", 0.0704, 0.4296, 0.7665], ["N", "2i", 0.1663, 0.1501, 0.7261], ["N", "2i", 0.419, 0.2759, 0.747], ["Cl", "2i", 0.1314, 0.6412, 0.3815], ["Cl", "2i", 0.1707, 0.7819, 0.0718], ["Cl", "2i", 0.2716, 0.472, 0.9318], ["Cl", "2i", 0.3601, 0.5986, 0.6202]]}}, "notes_on_the_results": {"notes": ["DFT reaches this structure both by itself and after a learned potential has taken the relaxation's first steps. No distortion of lower symmetry was looked for, except any that an order of spins or orbitals brings, so the crystal may be unstable against one.", "Through their 2 N and 2 Cl, P1 and P2 each share corners with 2 P (P–N–P 120 to 123°). Through its 2 O and 2 N, P3 shares corners with 2 P (P–N–P 121 to 123°). That count leaves out C.", "The strongest bonds, judged by their lengths, form separate C₅H₁₀P₃O₂N₃Cl₄ groups, and the shortest contact between those is H–H at 2.51 Å. Between atoms other than H it is O–Cl at 3.06 Å.", "No moments survive from a start with parallel spins.", "The band gap is indirect, from the zone-boundary point k = (0, 0.5, 0.5) to the zone-boundary point k = (0, 0.5, 0). The least direct gap lies at a point near k = (−0.04, 0.31, 0.06). Here k is in the reciprocal axes of the conventional cell."]}, "run_times": {"relaxation_and_ground_state": ["The learned potential PET-MAD, first guess at the structure, which DFT may not use (54 atoms): 47 s on 4 vCPUs (AMD EPYC).", "r²SCAN+rVV10 single point, 2 runs (54 atoms, 18 k-points, spin-polarised): 13 to 15 s each on 16 vCPUs (AMD EPYC).", "r²SCAN+rVV10 relaxation, 4 runs (54 atoms): from 15 s (12 k-points, 7 steps) to 25 s (60 k-points, 2 steps) on 16 vCPUs, summing to 79 s.", "r²SCAN+rVV10 single point with band energies, 3 runs (54 atoms, 18 k-points): from 11 s (bands at 15 k-points) to 24 s (bands at 78 k-points) on 16 vCPUs, summing to 53 s.", "Together these used 46 vCPU-minutes."]}}